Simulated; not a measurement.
{"formula": "PdSnS4", "space_group": "P2/m", "property": "spin–orbit splittings at the band edges", "method": {"name": "r²SCAN with spin–orbit coupling", "program": "dft", "known_error": "In our tests on 11 semiconductors with no atom heavier than tellurium, r²SCAN's split-off energies were typically 5% under the measured ones (in Carrier and Wei, arXiv:cond-mat/0403409), while its gaps are usually too narrow, and its spin splittings have had only one test against measurement (Sakano et al., arXiv:1205.3005)."}, "notes": ["The bands, and so the gap, were made self-consistent with spin–orbit coupling, with no atom moved.", "The crystal has an inversion, which with time reversal keeps every level twofold, so no band's spins are split.", "Coordinates of k are in the reciprocal axes of the conventional cell."], "caution": "The crystal's structure or ground state is in some doubt; see the notes after the results.", "structure": {"cell": {"a": 6.196, "b": 3.61, "c": 5.529, "beta": 90.85}, "sites": [["Pd", "1a", 0, 0, 0], ["Sn", "1e", 0.5, 0.5, 0], ["S", "2m", 0.3192, 0, 0.2558], ["S", "2n", 0.1452, 0.5, 0.7654]], "relaxed_in": "r²SCAN+rVV10", "starting_structure": "a calculated one from the Open Quantum Materials Database"}, "values": {"r²SCAN_gap_without_the_coupling_eV": 0.49, "r²SCAN_gap_with_the_coupling_eV": 0.48, "valence_top_at": "Γ", "conduction_bottom_at": "near k = (0.2, 0.26, −0.19)", "valence_spin_splitting_meV": 0, "valence_spin_splitting_coefficient_α_eV_Å": 0, "conduction_spin_splitting_meV": 0, "conduction_spin_splitting_coefficient_α_eV_Å": 0}, "ground_state": {"method": "r²SCAN+rVV10", "program": "dft", "energy_above_hull_meV_per_atom": 43, "magnetic_order": "none"}, "notes_on_the_results": {"notes": ["Without the coupling, neither edge is a threefold level that lies clear of the other bands, so no split-off energy is given.", "The remaining notes are on the crystal's structure and ground state.", "The crystal's relaxation moved far from the starting structure.", "In r²SCAN+rVV10, a gap as narrow as this crystal's is often half the real one, or less."]}, "run_times": {"this_property": ["r²SCAN single point, 2 runs (6 atoms): 6 s (80 k-points) and 11 s (300 k-points) on 4 vCPUs (AMD EPYC).", "r²SCAN single point with band energies (6 atoms, 180 k-points, bands at 281 k-points): 12 s on 16 vCPUs (AMD EPYC).", "r²SCAN single point with band energies, 2 runs (6 atoms, 180 k-points): 11 s (bands at 65 k-points) and 16 s (bands at 49 k-points) on 4 vCPUs (AMD EPYC).", "r²SCAN+SOC single point with band energies (6 atoms, 120 k-points, with a search for the band edges over many further k-points): 10 s on 16 vCPUs (AMD EPYC).", "Together these used 8.8 vCPU-minutes."]}}